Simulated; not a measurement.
{"formula": "Y2Zr2O7", "space_group": "C2/m", "property": "electric field gradients and quadrupole couplings", "method": {"name": "r²SCAN", "program": "dft", "known_error": "In our tests on 74 crystals, 83 quadrupole couplings of various elements lay typically 10% from the measured ones, and within 25% four times in five, though small ones can be far off."}, "notes": ["The gradients are for atoms at rest. Vzz is the tensor's principal value of largest size. A coupling is the size of eQVzz/h, for the isotope's tabulated quadrupole moment Q (Stone, IAEA, INDC(NDS)-0833, 2021). A site's number counts its element's sites in the structure's order.", "The remaining notes are on the crystal's structure and ground state.", "The gap in r²SCAN is typically 20 to 30% too narrow, by our tests."], "caution": "Some of these results are doubtful; see the notes after them.", "structure": {"cell": {"a": 6.941, "b": 9.44, "c": 5.564, "beta": 99.84}, "sites": [["Y", "4g", 0, 0.3087, 0], ["Zr", "4i", 0.2569, 0, 0.4007], ["O", "2c", 0, 0, 0.5], ["O", "4i", 0.442, 0, 0.7315], ["O", "8j", 0.2328, 0.1742, 0.2009]], "relaxed_in": "r²SCAN", "starting_structure": "a calculated one from the Materials Project"}, "values": {"sites": {"Y": {"Vzz_1e21_V_per_m2": -7.42, "asymmetry": 0.31}, "Zr": {"Vzz_1e21_V_per_m2": -4.06, "asymmetry": 0.81, "isotope": "91Zr", "quadrupole_coupling_size_MHz": 17.3, "highest_NQR_line_MHz": 4.71}, "O1": {"Vzz_1e21_V_per_m2": -1.7, "asymmetry": 0.53, "Vzz_axis": "towards a neighbouring Zr", "isotope": "17O", "quadrupole_coupling_size_MHz": 1.05, "highest_NQR_line_MHz": 0.301}, "O2": {"Vzz_1e21_V_per_m2": -0.67, "asymmetry": 0.88, "Vzz_axis": "along a", "isotope": "17O", "quadrupole_coupling_size_MHz": 0.415, "highest_NQR_line_MHz": 0.112}, "O3": {"Vzz_1e21_V_per_m2": 1.41, "asymmetry": 0.19, "Vzz_axis": "at 74° to its shortest bond (to Zr)", "isotope": "17O", "quadrupole_coupling_size_MHz": 0.87, "highest_NQR_line_MHz": 0.259}}}, "ground_state": {"method": "r²SCAN", "program": "dft", "energy_above_hull_meV_per_atom": 127, "magnetic_order": "none"}, "notes_on_the_results": {"notes": ["By Löwdin's projections, O1's p orbital along the axis of Vzz holds 1.62 electrons, and the two across it 1.68 each on average; O2's p orbital along the axis of Vzz holds 1.70 electrons, and the two across it 1.68 each on average; O3's p orbital along the axis of Vzz holds 1.69 electrons, and the two across it 1.66 each on average. These counts move charge from anions to cations, so they compare only between sites with like neighbours, and to about 0.03 electron. In our tests an imbalance of under 0.2 electron followed the gradient poorly.", "Where the asymmetry is near 1, Vzz's sign and axis say little.", "The remaining notes are on the crystal's structure and ground state.", "Another structure of this formula, one from the Materials Project in space group Fd-3m, lies 73 meV per atom below the crystal."]}, "run_times": {"this_property": ["r²SCAN single point with electric field gradients (11 atoms, 240 k-points): 13 s on 4 vCPUs (AMD EPYC).", "r²SCAN single point (11 atoms, 240 k-points): 16 s on 4 vCPUs (AMD EPYC).", "Together these used 1.9 vCPU-minutes."]}}